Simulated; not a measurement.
{"formula": "PdCrO2", "space_group": "R-3m", "property": "relaxed structure and ground state", "method": {"name": "rev-vdW-DF2", "program": "VASP 6.6.1", "in_general": "The crystal is relaxed with density functional theory in VASP, a plane-wave PAW code, using rev-vdW-DF2, a nonlocal van der Waals functional, with spin. DFT starts from a learned potential's guess (PET-MAD or PET-OMat) where that lies near the starting structure, and from the starting structure too where the guess goes far. A few collinear magnetic orders are tried wherever a moment survives, and the relaxation keeps the starting symmetry unless such an order lowers it. All this is at 0 K, for perfectly ordered crystals, without zero-point energy, spin–orbit coupling or a Hubbard U. VASP gives the energies, forces and stresses, and our own optimiser moves the atoms and the cell, with the stress corrected for the finite cutoff.", "caveats": ["This functional's exchange is a GGA's, which makes a magnetic insulator's gap far too narrow, or closes it. In our test rev-vdW-DF2 gave NiCl₂ 1.0 eV, where HSE06 gave 4.2.", "The ground state's runs didn't search the filling of the open d or f shell, so a state of lower energy, perhaps with a gap, may have been missed."]}, "notes": ["This functional's exchange is a GGA's, which makes a magnetic insulator's gap far too narrow, or closes it. In our test rev-vdW-DF2 gave NiCl₂ 1.0 eV, where HSE06 gave 4.2."], "structure": {"cell": {"a": 2.894, "c": 18.328}, "sites": [["Pd", "3a", 0, 0, 0], ["Cr", "3b", 0, 0, 0.5], ["O", "6c", 0, 0, 0.1101]], "relaxed_in": "rev-vdW-DF2", "starting_structure": "a calculated one from the Materials Project", "before_relaxation": {"space_group": "R-3m", "cell": {"a": 2.944, "c": 18.058}, "sites": [["Pd", "3a", 0, 0, 0], ["Cr", "3b", 0, 0, 0.5], ["O", "6c", 0, 0, 0.1113]]}}, "values": {"volume_Å3_per_atom": 11.08, "density_g_per_cm3": 7.14, "formation_energy_eV_per_atom": -1.493, "band_gap_eV": 0.0, "magnetic_order": "antiferromagnetic", "net_spin_moment_μB_per_formula_unit": 0.0, "largest_atomic_spin_moment_μB": 2.18}, "notes_on_the_results": {"notes": ["Relaxed PdCrO₂: space group R-3m, 4 atoms in the primitive cell, 11.08 Å³ per atom, 7.14 g/cm³", "Neighbours: Pd has 2 O at 2.02 Å (180° apart) and 6 Pd at 2.89 Å. Cr has 6 O at 1.97 Å [CrO₆ octahedron, angles 85 to 95°]. O has 3 Cr at 1.97 Å and 1 Pd at 2.02 Å. The shortest Cr–Cr distance is 2.89 Å and Pd–Cr 3.48 Å.", "Formation energy: −1.493 eV per atom, from fcc Pd (space group Fm-3m, ferromagnetic in rev-vdW-DF2, unlike the real metal), antiferromagnetic bcc Cr (space group Im-3m) and O₂ molecules.", "Magnetism: antiferromagnetic, with no net moment. Spins are opposed in 2/3 of the Cr–Cr pairs at 2.89 Å. The moments within atomic spheres, whose radii are about 0.4 of each atom's shortest bond and so grow with it, are Cr ±2.18 μB.", "This is the lowest state found from 11 collinear starts. On the structure relaxed from parallel spins, rougher runs with fewer k-points give the states these energies in meV per Cr, by the share of Cr–Cr pairs that are opposed: this order (2/3 at 2.95 Å, 1/3 at 5.10 Å and 2/3 at 6.26 Å), −56; 2/3 at 2.95 Å, 2/3 at 5.10 Å and 1/3 at 6.26 Å, −52; 2/3 at 2.95 Å, 2/3 at 5.10 Å and 2/3 at 6.26 Å, −46; 2/3 at 2.95 Å, 1/3 at 5.10 Å and 1/3 at 6.26 Å, −41; parallel, 0. With each relaxed and with the full k-points, this state lies 86 meV per Cr below parallel spins. The list leaves out further states, from −32 up.", "This order strains the crystal by up to 0.7% and shifts atoms by up to 0.05 Å, which is averaged out in the structure above.", "Band gap (rev-vdW-DF2): none, so it is a metal. Its electrons could fill whole bands, but these overlap the next by at least 0.73 eV. The density of states at the Fermi level, averaged over about 0.1 eV, is 0.15 per eV per atom."]}, "run_times": {"this_calculation": ["VASP, rev-vdW-DF2 single point, 10 runs (light settings): from 23 s (4 atoms, 432 k-points) to 81 s (8 atoms, 196 k-points, spin-polarised) on 16 vCPUs, summing to 7.3 min.", "VASP, rev-vdW-DF2 single point, 8 runs (16 atoms, spin-polarised): from 91 s (98 k-points, light settings) to 24 min (784 k-points) on 32 vCPUs, summing to 57 min.", "The learned potential PET-OMat, finite-difference Hessian to precondition DFT's relaxation, 6 runs: from 8 s (4 atoms) to 14 s (16 atoms) on 4 vCPUs (Intel Xeon), summing to 64 s.", "VASP, rev-vdW-DF2 relaxation, 2 runs (4 atoms, spin-polarised): 2.5 min (400 k-points, 4 steps) and 6.8 min (2,700 k-points, 3 steps) on 16 vCPUs.", "VASP, rev-vdW-DF2 relaxation, 4 runs (16 atoms, spin-polarised): from 9.9 min (100 k-points, 4 steps) to 48 min (784 k-points, 4 steps) on 32 vCPUs (AMD EPYC), summing to 1.9 h.", "VASP, rev-vdW-DF2 single point with band energies (16 atoms, 784 k-points, bands at 900 k-points, spin-polarised): 55 min on 32 vCPUs (AMD EPYC).", "Together these used 127 vCPU-hours."]}}